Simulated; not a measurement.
{"formula": "FePdOTe", "space_group": "P4/nmm", "property": "phonon spectrum", "method": {"name": "harmonic phonons by finite displacements in r²SCAN", "program": "The DFT code for the forces and phonopy 4.13 for the dynamical matrices, with our own scripts for the force constants, their interpolation and the sums", "known_error": "In our tests on crystals that r²SCAN makes magnetic metals, the highest optical frequency at Γ, without any longitudinal shift, was typically 4% from the measured one and at worst 19% (12 crystals), but it gave a stable ferromagnet (hcp Co) a large imaginary mode in two programs. Those tests had phonopy's usual interpolation, and not this one, which hasn't been tested against measurement. It's least sure for the softest sound waves, which it can make too stiff or too soft, and so for the displacements, above all in layers, chains or molecules."}, "notes": ["The force constants are from frozen waves at 6 distinct wavevectors, on a superlattice that is at least 7 Å across. The softest waves were calculated again with more k-points. One further wave was calculated apart, and the interpolation doesn't use it.", "Its magnetic state has less symmetry than its space group, as has any distortion that comes with it, which can split modes, and where it makes two kinds of one named point, the softer is listed.", "The electrons are smeared by 0.15 eV, which weakens any anomaly that comes from the Fermi surface.", "The sums over the modes are given whether or not the crystal survives to each temperature, and leave out anharmonicity, thermal expansion, the electrons' part and the spins' part.", "The k-points can move a metal's low modes far: in our tests a denser mesh raised one by half in one metal, and made a large imaginary one real in another.", "An instability that the Fermi surface causes between the calculated wavevectors could be missed, as could a weak one to a uniform strain.", "The Debye temperature is that of a Debye spectrum with the same mean frequency, and can lie far from the usual one, which rests on the sound waves.", "The values leave out spin–orbit coupling.", "The remaining notes are on the crystal's structure and ground state.", "r²SCAN can give a metal moments that are too large, or that the real one lacks, and can choose the wrong order."], "caution": "Some of these results are doubtful; see the notes after them.", "values": {"has_imaginary_modes": null, "highest_frequency_cm-1": 563, "optical_frequencies_at_gamma_cm-1": [42, 42, 43, 47, 69, 117, 137, 139, 161, 161, 162, 164, 181, 183, 208, 215, 307, 336, 420, 518, 533], "frequencies_at_zone_boundary_cm-1": {"Z": [19, 19, 20, 21, 54, 56, 57, 57, 106, 128, 147, 160, 160, 163, 164, 180, 183, 208, 215, 302, 336, 421, 519, 534], "X": [40, 40, 100, 100, 113, 113, 128, 128, 131, 131, 132, 132, 138, 138, 160, 160, 254, 254, 264, 264, 431, 431, 476, 476], "A": [43, 44, 51, 53, 70, 72, 122, 126, 148, 153, 156, 160, 164, 165, 168, 170, 247, 253, 265, 321, 325, 327, 541, 559], "R": [44, 44, 100, 100, 110, 110, 128, 128, 131, 131, 132, 132, 139, 139, 160, 160, 252, 252, 262, 262, 430, 430, 474, 474], "M": [48, 49, 50, 53, 72, 74, 113, 120, 153, 154, 157, 158, 166, 166, 168, 170, 249, 254, 265, 321, 325, 327, 535, 563]}, "dispersion_cm-1": {"(ζ, 0, 0)": {"ζ = 0": [0, 0, 0, 42, 42, 43, 47, 69, 117, 137, 139, 161, 161, 162, 164, 181, 183, 208, 215, 307, 336, 420, 518, 533], "ζ = 1/8*": [11, 36, 40, 51, 56, 66, 67, 81, 116, 136, 138, 158, 159, 160, 162, 186, 187, 211, 220, 302, 344, 425, 511, 528], "ζ = 1/4*": [21, 57, 65, 70, 80, 81, 103, 114, 114, 136, 137, 150, 152, 154, 156, 187, 208, 220, 239, 289, 366, 437, 493, 516], "ζ = 3/8*": [30, 50, 88, 90, 104, 105, 116, 118, 132, 135, 138, 140, 142, 145, 146, 177, 235, 242, 261, 272, 397, 455, 465, 498], "ζ = 1/2": [40, 40, 100, 100, 113, 113, 128, 128, 131, 131, 132, 132, 138, 138, 160, 160, 254, 254, 264, 264, 431, 431, 476, 476]}, "(ζ, ζ, 0)": {"ζ = 0": [0, 0, 0, 42, 42, 43, 47, 69, 117, 137, 139, 161, 161, 162, 164, 181, 183, 208, 215, 307, 336, 420, 518, 533], "ζ = 1/8*": [16, 29, 47, 59, 59, 73, 74, 109, 114, 137, 137, 152, 154, 162, 163, 196, 204, 212, 213, 297, 370, 413, 491, 537], "ζ = 1/4*": [30, 44, 58, 59, 96, 107, 116, 118, 125, 129, 129, 134, 150, 162, 165, 204, 226, 251, 252, 277, 388, 420, 446, 548], "ζ = 3/8*": [42, 49, 53, 68, 82, 92, 111, 122, 135, 138, 152, 154, 155, 165, 166, 186, 240, 260, 283, 306, 339, 348, 511, 559], "ζ = 1/2": [48, 49, 50, 53, 72, 74, 113, 120, 153, 154, 157, 158, 166, 166, 168, 170, 249, 254, 265, 321, 325, 327, 535, 563]}, "(0, 0, ζ)": {"ζ = 0": [0, 0, 0, 42, 42, 43, 47, 69, 117, 137, 139, 161, 161, 162, 164, 181, 183, 208, 215, 307, 336, 420, 518, 533], "ζ = 1/8*": [4, 5, 18, 37, 39, 47, 50, 68, 117, 132, 142, 161, 161, 162, 164, 181, 183, 208, 215, 306, 336, 420, 518, 533], "ζ = 1/4*": [9, 9, 31, 33, 35, 51, 54, 65, 114, 129, 145, 160, 161, 162, 164, 181, 183, 208, 215, 304, 336, 420, 518, 533], "ζ = 3/8*": [13, 15, 25, 26, 48, 53, 56, 61, 109, 128, 147, 160, 160, 163, 163, 180, 183, 208, 215, 302, 336, 421, 519, 534], "ζ = 1/2": [19, 19, 20, 21, 54, 56, 57, 57, 106, 128, 147, 160, 160, 163, 164, 180, 183, 208, 215, 302, 336, 421, 519, 534]}}, "density_of_states": {"bin_width_cm-1": 40, "percent_of_modes": [3, 15, 15, 24, 10, 5, 8, 4, 2, 2, 3, 2, 4, 3, 0]}, "mean_frequency_cm-1": 193, "mean_frequency_by_element_cm-1": {"Fe": 193, "Pd": 116, "O": 363, "Te": 99}, "debye_temperature_of_the_mean_frequency_K": 370, "widest_gap_cm-1": 0, "zero_point_energy_meV_per_atom": 35.9, "vibrational_free_energy_meV_per_atom": {"50 K": 35, "100 K": 31, "200 K": 11, "298 K": -20, "600 K": -154, "1000 K": -391}, "vibrational_entropy_J_per_K_mol_atoms": {"50 K": 4.7, "100 K": 12.6, "200 K": 25.1, "298 K": 33.8, "600 K": 50.3, "1000 K": 62.9}, "isochoric_heat_capacity_J_per_K_mol_atoms": {"50 K": 7.9, "100 K": 15.0, "200 K": 20.7, "298 K": 22.7, "600 K": 24.3, "1000 K": 24.7}, "isochoric_specific_heat_at_298_K_J_per_g_K": 0.297, "mean_on_site_force_constant_N_per_m": {"Fe": 149, "Pd": 95, "O": 140, "Te": 88}, "rms_displacement_along_one_axis_at_298_K_Å": null, "rms_displacement_along_one_axis_at_0_K_Å": null, "rms_displacement_by_axis_at_298_K_Å": null}, "structure": {"origin_choice": 2, "cell": {"a": 3.864, "c": 9.054}, "sites": [["Fe", "2c", 0.25, 0.25, 0.0644], ["Pd", "2c", 0.25, 0.25, 0.3532], ["O", "2a", 0.75, 0.25, 0], ["Te", "2c", 0.25, 0.25, 0.657]], "relaxed_in": "r²SCAN", "starting_structure": "a calculated one from the Open Quantum Materials Database"}, "ground_state": {"method": "r²SCAN", "program": "dft", "energy_above_hull_meV_per_atom": 183, "magnetic_order": "antiferromagnetic"}, "notes_on_the_results": {"notes": ["For the interpolation, each force constant is shared among its pair's periodic images, with weights that fall as the seventh power of their distance, and the shares are then adjusted to meet Born and Huang's conditions of rotational invariance and zero stress. That leaves the modes at the superlattice's own wavevectors as they were calculated.", "Calculated apart, the lowest mode is 15 cm⁻¹ at q = (1/8, 1/8, 0), where the interpolation gives 15. Wavevectors q are in the reciprocal axes of the conventional cell.", "The mode of 19 cm⁻¹ at Z is within the calculation's noise of zero, and so might be imaginary.", "The zone's boundary is listed only where a wave doubles the cell. The softest mode there has 44% of its kinetic energy on Fe, 23% on Pd, 21% on Te and 13% on O, and moves the atoms mostly perpendicular to c.", "The spectrum has no gap wider than 6 cm⁻¹.", "A mode at Γ or on the zone's boundary is too soft, beside the calculation's noise, to be sure of its frequency or that it's real, so the displacements are unsettled and may be far off, and the sums at 50 to 200 K are less sure than the rest.", "The forces are those of its calculated antiferromagnetic order at 0 K.", "The dispersion's lines are in the reciprocal axes of the conventional cell, and run from Γ up to the wave that doubles the primitive cell. A point with * is interpolated, which is least sure for the lowest branches, and can make a real mode imaginary, or an imaginary one real. On a superlattice under 10 Å across, a low mode with * can be off by half or more, as one was in our test of HfVGe. The moments make some equivalent directions unlike. Each line is only one of those, and its indices don't say which."]}, "run_times": {"this_property": ["r²SCAN single point, 45 runs (spin-polarised): from 25 s (16 atoms, 400 k-points) to 13 min (64 atoms, 100 k-points) on 16 vCPUs (AMD EPYC), summing to 2.2 h.", "phonopy, phonon spectrum and thermal properties from given force constants (8 atoms): 3 s on 4 vCPUs (Intel Xeon).", "phonopy, phonon spectrum and thermal properties from given force constants (8 atoms): 1 s on 1 vCPU (Intel Xeon).", "phonopy, phonon density of states from given force constants (8 atoms): 1 s on 1 vCPU (Intel Xeon).", "phonopy, phonon dispersion from given force constants (8 atoms): 1 s on 1 vCPU (Intel Xeon).", "Together these used 36 vCPU-hours."]}}